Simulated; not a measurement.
{"formula": "CsNiRhF6", "space_group": "P312", "property": "relaxed structure and formation energy", "method": {"name": "r²SCAN+U (U = 2.4 eV on Ni)", "program": "dft", "known_error": "On oxides and halides with a U in our tests, it missed measured formation enthalpies by 0.03 eV per atom and volumes by 1% on average. Its competing phases and elements may have used any of our builds. Put on one zero, their energies agreed within 0.13 meV per atom in nine of ten, but about one magnetic run in fifty ended in another state."}, "notes": ["A learned potential took the relaxation's first steps, and DFT finished it. No distortion of lower symmetry was looked for, except any that an order of spins or orbitals brings, so the crystal may be unstable against one.", "The hull is built from a list of measured and predicted phases of these elements, in the same method. Most of those were relaxed by a learned potential and then loosely by DFT, which in a few left the potential's cell as it was.", "The energies of the metals with a U, and of O₂, F₂ and Cl₂, each have a shift that is fitted to measured formation enthalpies.", "In our tests on fluorides of Cr and Co, the method favoured the metal's higher valence by about 0.2 eV per metal atom, which bears on the energy above the hull.", "The formation energy is relative to bcc Cs, Ni's fitted energy, fcc Rh and F₂'s fitted energy.", "In our tests on five chlorides and bromides, the gap in r²SCAN with a U was up to 1.5 eV too narrow. We have tested no fluoride, whose gap may be several eV too narrow.", "r²SCAN+U can choose the wrong magnetic order, or give one to a crystal that really has none."], "caution": "Some of these results are doubtful; see the notes after them.", "structure": {"cell": {"a": 5.286, "c": 6.654}, "sites": [["Cs", "1a", 0, 0, 0], ["Ni", "1d", "1/3", "2/3", 0.5], ["Rh", "1f", "2/3", "1/3", 0.5], ["F", "6l", 0.3656, 0.0046, 0.6627]], "relaxed_in": "r²SCAN+U (U = 2.4 eV on Ni)", "before_relaxation": {"source": "a calculated one from the Alexandria database", "space_group": "P312", "cell": {"a": 5.386, "c": 6.609}, "sites": [["Cs", "1a", 0, 0, 0], ["Ni", "1d", "1/3", "2/3", 0.5], ["Rh", "1f", "2/3", "1/3", 0.5], ["F", "6l", 0.3682, 0.0037, 0.666]]}}, "values": {"formation_energy_eV_per_atom": -2.289, "energy_above_hull_meV_per_atom": 42, "band_gap_eV": 2.73, "gap_is_direct": false, "least_direct_gap_eV": 2.75, "density_g_per_cm3": 4.21, "volume_Å3_per_atom": 17.89, "magnetic_order": "ferromagnetic", "kind_of_order_is_decided_in_this_method": false, "net_moment_μB_per_formula_unit": 2.0, "dimensions_of_bonding": 3, "is_polar": false, "nearest_neighbours_Å": {"Rh–F": 1.99, "Ni–F": 2.02, "Cs–F": 2.95}, "neighbours": {"Cs": "6 F at 2.95 Å", "Ni": "6 F at 2.02 Å [NiF₆ octahedron, angles 80 to 94°]", "Rh": "6 F at 1.99 Å [RhF₆ octahedron, angles 82 to 93°]", "F": "1 Rh at 1.99 Å, 1 Ni at 2.02 Å (Rh–F–Ni 99°) and 1 Cs at 2.95 Å"}, "shortest_distances_of_other_pairs_Å": {"Ni–Rh": 3.05}, "lowest_mixture_of_other_formulas": [{"formula": "Cs2RhF5", "space_group": "Pnma", "share_of_atoms": 0.444, "formation_energy_eV_per_atom": -2.521, "structure_is_by_analogy": true}, {"formula": "NiF2", "space_group": "P4_2/mnm", "share_of_atoms": 0.333, "formation_energy_eV_per_atom": -2.309, "structure_is_from": "the Materials Project"}, {"formula": "RhF3", "space_group": "R-3c", "share_of_atoms": 0.222, "formation_energy_eV_per_atom": -1.827, "structure_is_from": "the Materials Project"}], "energy_above_that_mixture_meV_per_atom": 7}, "notes_on_the_results": {"notes": ["The lowest orders that were compared lie within 1 meV per magnetic atom of each other, so in this method the crystal would order only below about 10 K, if at all, unless other pairs of spins couple more strongly.", "Through its 6 F, Ni shares edges with 3 Rh. Through its 6 F, Rh shares edges with 3 Ni. That count leaves out Cs.", "The crystal lies 42 meV per atom above another structure of this formula, one built by analogy with a form of CsCuRhF₆, in space group Imma. That structure has a formation energy of −2.331 eV per atom and 15.5 Å³ per atom, and is listed with 18 atoms in its primitive cell. On its own mesh of k-points, that structure's gap is 1.8 eV in r²SCAN+U (a full calculation may find another magnetic order, and a gap that differs by about 1 eV).", "The magnetic order is undecided, since the lowest states are too close to rank with confidence.", "Occupations of the d shells' natural orbitals, out of 1 for each spin, with U = 2.4 eV on Ni: Ni, majority 1.00 × 5 and minority 1.00 × 3, 0.10 × 2.", "The band gap is indirect, from M to a point near k = (0.33, 0.33, 0.08). Both edges of the gap belong to the majority spin. The least direct gap within one spin lies at a point near k = (0.66, −0.32, 0.17). Here k is in the reciprocal axes of the conventional cell."]}, "run_times": {"relaxation_and_ground_state": ["The learned potential PET-OMat, first guess at the structure, which DFT may not use (9 atoms): 9 s on 4 vCPUs (Intel Xeon).", "r²SCAN+U single point, 7 runs (spin-polarised): from 11 s (9 atoms, 4×4×4 k-mesh, light settings) to 44 s (9 atoms, 294 k-points) on 4 vCPUs (Intel Xeon), summing to 2.7 min.", "r²SCAN+U single point (18 atoms, 147 k-points, spin-polarised): 15 s on 16 vCPUs (Intel Xeon).", "r²SCAN+U relaxation (9 atoms, 81 k-points, spin-polarised, 5 steps): 30 s on 4 vCPUs (Intel Xeon).", "r²SCAN+U single point (9 atoms, 48 k-points, light settings): 13 s on 4 vCPUs (Intel Xeon).", "r²SCAN+U single point with band energies, 2 runs (9 atoms, 294 k-points, spin-polarised): 12 s (bands at 42 k-points) and 14 s (bands at 69 k-points) on 16 vCPUs (Intel Xeon).", "r²SCAN+U single point with band energies (9 atoms, 294 k-points, bands at 21 k-points, spin-polarised): 36 s on 4 vCPUs (Intel Xeon).", "Together these used 27 vCPU-minutes."]}}